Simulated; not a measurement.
{"series": "CH3CNC(CH2)CH2*, on the clean faces of conductors", "what_changes": "the face", "about": "These values are gathered from the members' own records, and the series may have further members that aren't given here. A pair of members is compared in the methods that have both. The methods disagree on it if two put it in opposite orders, each by more than any stated margin, and it's otherwise too close to tell if one is within that margin. Signs are counted likewise. A percentage is null where the mean size is within the margin. Agreement between methods doesn't show that they're right.", "quantities": [{"quantity": "the energy of 5 CH4(g) + NH3(g) → CH3CNC(CH2)CH2* + 8 H2(g), in eV", "methods_and_checks": ["Plane-wave PAW DFT. rev-vdW-DF2 made the structures and vibrations, from starts that learned potentials proposed, and r²SCAN+rVV10, optB88-vdW and RPBE are single points on those structures. optB88-vdW is close kin to rev-vdW-DF2, so their agreement shows little, and RPBE has no dispersion, so it binds large fragments too weakly. A star marks what is adsorbed. Each fragment is alone in its cell on a clean face, where a film that grows is crowded and rough. Energies are electronic, with no zero-point energy unless they say so. Against 9 binding energies of H, O and small molecules on Ru, Rh and Ir, derived from measurements, the mean absolute error was 0.33 eV (29% of the mean size) in rev-vdW-DF2, 0.49 (43%) in r²SCAN+rVV10, 0.33 (29%) in optB88-vdW and 0.29 (25%) in RPBE. In rev-vdW-DF2, all of them were too strong. RPBE's error is mostly that of NH₃ and two alkanes, which it binds too weakly or not at all. In rev-vdW-DF2, 7 differences between them of over 0.2 eV (0.61 on average) were 25% off, and 100% had the right sign. So rev-vdW-DF2 missed our pass mark (0.2 eV and 25%, with differences under 50% off and 85% right in sign). Trends between faces are barely tested. No measured case had a halogen, a precursor or a large ligand, or was on Mo or a compound."], "members": [{"member": "CoSi₂(110)", "note": "It moves distant atoms of the slab by up to 0.48 Å, so its energy may include a change of the face itself.", "rev-vdW-DF2": 4.48, "r²SCAN+rVV10": 4.93, "optB88-vdW": 4.42, "RPBE": 6.65}, {"member": "θ-CuAl₂(001)", "rev-vdW-DF2": 4.26, "r²SCAN+rVV10": 4.97, "optB88-vdW": 4.05, "RPBE": 6.08}, {"member": "θ-CuAl₂(101)", "rev-vdW-DF2": 5.32, "r²SCAN+rVV10": 5.8, "optB88-vdW": 5.16, "RPBE": 7.17}], "agreement": {"margin": 0.05, "all methods but RPBE": {"on_each_member's_sign": {"agree": 3, "disagree": 0}, "on_each_pair's_order": {"agree": 2, "disagree": 0, "too_close_to_tell": 1}}, "all methods": {"on_each_member's_sign": {"agree": 3, "disagree": 0}, "on_each_pair's_order": {"agree": 2, "disagree": 0, "too_close_to_tell": 1}}, "r²SCAN+rVV10 against rev-vdW-DF2": {"on_each_member's_sign": {"agree": 3, "disagree": 0}, "on_each_pair's_order": {"agree": 2, "disagree": 0, "too_close_to_tell": 1}, "mean_difference": 0.547, "mean_absolute_difference_as_percent_of_the_mean_size": 11.7, "mean_absolute_difference_in_changes_between_members_as_percent_of_their_mean_size": 24.5}, "optB88-vdW against rev-vdW-DF2": {"on_each_member's_sign": {"agree": 3, "disagree": 0}, "on_each_pair's_order": {"agree": 3, "disagree": 0}, "mean_difference": -0.143, "mean_absolute_difference_as_percent_of_the_mean_size": 3.1, "mean_absolute_difference_in_changes_between_members_as_percent_of_their_mean_size": 14.2}, "RPBE against rev-vdW-DF2": {"on_each_member's_sign": {"agree": 3, "disagree": 0}, "on_each_pair's_order": {"agree": 3, "disagree": 0}, "mean_difference": 1.95, "mean_absolute_difference_as_percent_of_the_mean_size": 41.5, "mean_absolute_difference_in_changes_between_members_as_percent_of_their_mean_size": 33.0}}}]}